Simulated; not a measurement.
{"formula": "Ba3CaPb2O6", "space_group": "P-3m1", "property": "refractive index and optical absorption", "method": {"name": "r²SCAN by independent particles, moved to HSE06's gap, without excitons, local fields, phonons or spin–orbit coupling", "program": "dft", "known_error": "In our tests on 54 crystals with direct gaps over 1.2 eV, it missed the refractive index measured below the gap by 3% on average, while Abbe numbers were about a quarter too high, and absorption near the edge was often only half the measured."}, "notes": ["If p, d or f levels of Pb form a band edge, spin–orbit coupling mixes them, which can brighten a weak or forbidden transition, though not one that parity forbids, and can shrink the spread between polarisations.", "The onsets share the error of HSE06's gap. In our tests on 150 semiconductors to which it gave 1 to 4 eV, HSE06 missed the measured gap by 0.3 eV on average, and was up to about 1 eV too narrow in ionic ones.", "The remaining notes are on the crystal's structure and ground state.", "The gap in r²SCAN is typically 20 to 30% too narrow, by our tests."], "caution": "Some of these results are doubtful; see the notes after them.", "values": {"refractive_index_at_long_wavelengths": 2.11, "electronic_permittivity": 4.44, "refractive_index_at_589_nm": 2.2, "refractive_index_at_589_nm_by_polarisation": {"across c": 2.2, "along c": 2.19}, "birefringence_at_long_wavelengths": 0.017, "birefringence_at_589_nm": 0.003, "abbe_number": 16, "onset_of_direct_absorption_at_1_per_μm_eV": 3.67, "onset_above_band_gap_eV": 0.47, "onset_of_direct_absorption_at_10_per_μm_eV": 3.78, "direct_absorption_at_589_nm_per_μm": 0, "efficiency_of_an_ideal_solar_cell_0.5_μm_thick_by_direct_absorption_percent": 0.6}, "structure": {"cell": {"a": 6.219, "c": 7.011}, "sites": [["Ba", "1a", 0, 0, 0], ["Ba", "2d", "1/3", "2/3", 0.3925], ["Ca", "1b", 0, 0, 0.5], ["Pb", "2d", "1/3", "2/3", 0.874], ["O", "6i", 0.1709, 0.8291, 0.6978]], "relaxed_in": "r²SCAN", "starting_structure": "a calculated one from the Alexandria database"}, "ground_state": {"method": "r²SCAN", "program": "dft", "energy_above_hull_meV_per_atom": 18, "magnetic_order": "none"}, "notes_on_the_results": {"notes": ["Every transition is moved up by 0.65 eV, which makes the least direct gap 3.62 eV, as in HSE06. The band gap in HSE06 is 3.20 eV, and without phonons nothing is absorbed between the two.", "The transition across r²SCAN's least direct gap, at A, is forbidden or nearly so: its Kane energy 2|p|²/m is under 0.01 eV. The first transition at that point whose mean Kane energy is 1 eV or more lies 0.49 eV higher.", "Some polarisation reaches 1 per μm at 3.66 eV, and at 3.81 eV all of them do, a spread of 0.16 eV. By axis, it is first reached at 3.66 eV across c and 3.81 eV along c.", "Up to 11 eV, the mean ε₂, smoothed by 0.1 eV, has peaks of 3.7 at 4.1 eV, 7.7 at 5.9 eV and 4.7 at 7.9 eV.", "Spin–orbit coupling, which is left out, narrows the least direct gap by 0.12 eV, and may move the onsets by as much."]}, "run_times": {"this_property": ["HSE06 single point with band energies (12 atoms, 4×4×4 k-mesh, bands at 3 k-points): 18 s on 16 vCPUs (AMD EPYC).", "r²SCAN single point with independent-particle optics (12 atoms, 100 k-points, 118 bands, k·p interpolation between the k-points): 48 s on 4 vCPUs (Intel Xeon).", "r²SCAN single point with independent-particle optics (12 atoms, 100 k-points, 1 k-point for the optics, 42 empty bands): 8 s on 4 vCPUs (AMD EPYC).", "Together these used 8.5 vCPU-minutes."]}}